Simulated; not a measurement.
{"film": "NiSi2", "face": "NiSi₂(111)", "precursor": "Ni(PF3)4", "co_reactants": ["SiHCl3", "H2"], "about": "A calculated cycle of thermal atomic layer deposition (ALD), in growth on one face of the film itself, so it says nothing of nucleation on another material. Its values are calculated, and use a measurement only where they say so. The precursor and the process may never have been tried, and volatility wasn't calculated. * marks an adsorbed species, (g) a gas and (s) a solid. Formulas show which atoms are joined, and no multiple bonds.", "caveat": "In rev-vdW-DF2's tests of this slab with Cl, CO and an adatom, a finer k-mesh than the energies' moved an energy of adsorption by up to 0.02 eV (2.5%), a wider cell (where the site was the same) by 0.009 eV (1.1%), and more held layers by 0.01 eV (1.2%), where the percentages are of those energies' mean size.", "series": ["Thermal ALD on NiSi₂(111) with SiHCl3 and then H2, in which the metal's precursor changes", "Thermal ALD on NiSi₂(111) from Ni(PF3)4, in which the co-reactant changes", "Thermal ALD from Ni(PF3)4 and SiHCl3 and then H2, in which the film or its face changes"], "conditions": "Ni(PF3)4 at 10 Pa for 2 s, then SiHCl3 at 100 Pa for 10 s, then H2 at 100 Pa for 10 s, each followed by 5 s in vacuum.", "method": {"slab": "The slab was cut from the crystal at rev-vdW-DF2's lattice (a = 5.437 Å), and is 10.9 Å thick, with its lowest 50% of atoms held and Si outermost. In rev-vdW-DF2 it had the lowest surface energy of 18 endings of 9 low-index faces that aren't polar, each in its smallest cell, at chemical potentials midway between those of the film's equilibria with its two neighbouring solids.", "dft": "Plane-wave PAW DFT in our DFT code. Each adsorbed fragment and each step was calculated alone on a slab about 11 to 14 Å wide. Learned potentials proposed poses and paths, and rev-vdW-DF2 gave the structures and the adsorbates' harmonic vibrations. r²SCAN+rVV10, optB88-vdW and RPBE are single points on those. optB88-vdW is close kin to rev-vdW-DF2, so their agreement shows little. RPBE has no dispersion, and can leave a molecule unbound on those structures, which acts as a false barrier to its landing, so its kinetics means little for bulky precursors.", "network": "The steps were listed by rule: the loss of each ligand, the scissions of small fragments, chosen transfers of H and of ligands, and the ways to volatile products. A step outside that list may be faster. A metal complex or silane that any of our cycles doses is taken only in the pose in which it lands, even where a step makes it on the face. Some have a form that is lower by 0.2 to about 2 eV, so such a step can be far too slow.", "rates": "Harmonic transition-state theory, on the adsorbates' own modes less a saddle's lowest, with those under 50 cm⁻¹ raised to that, and ideal gases with their full entropy. There's no tunnelling, and equivalent paths count once. Diffusion and a molecule's landing in its adsorbed state are assumed to have no barrier. An atom joins or leaves a solid, with no barrier, as a bare adatom. On a flat face a lone one usually lies well above the solid, so the last ligand may leave more easily at a real step or island. A metal atom can also do so with one of the face's O, as at a kink, and in a further run with one halogen. Either can give etching, which may or may not be real. Where DFT's layers of a compound film's own elements, or of Al or Zn, gather into islands, atoms also pass straight between those and the solids, which can speed etching as well as growth, though a step's values are a lone adatom's. Other atoms first have to leave theirs.", "simulation": "Our own mean-field rate equations, with 15 sites a nm² and nothing fitted to measurements, ran from the clean face for up to 100 cycles. Residues can go on building up for thousands, so even a growth that isn't marked as still changing may later fall, or stop. By-products never return, one with a metal, Si or B but no C or H leaves no faster than its vapour pressure in that functional allows (where it isn't also a reactant, and the calculated solids and 100 Pa of O2 can make it up; RPBE's is often many powers of ten above the others', and can give false etching), and the face keeps its structure. In a cycle, residues stay on top and block the face, and a solid that their chemical potentials favour is only noted. The precursor was also run by itself, on the steps that all its cycles on this face share, and once more with its metal's carbides, nitrides, oxides and phosphides free to grow and one atomic layer of the film within reach. Any carbon of its own can also become graphite, with no barrier, in a third such run, and in no other. In those three its own O, and its N except on a nitride, are crowded as its other fragments are. No other solid has a surface of its own, so the model can miss the growth of an oxide that ends a real window. The cycles ended sooner only where they repeated exactly, or were very slow to integrate. Any others are marked as still changing if their deposit varied by over 5% plus 0.005 atoms a nm² in the last 30, unless they swing. A swing's mean can depend on the time steps. The metal and each calculated compound of the film's two elements can grow, with no barrier to nucleation or to mixing, though a bare metal atom reaches a compound only through its pure solid, and one atomic layer of the earlier film can react in each cycle, or in the whole of a reactant's run by itself. Many windows rest on that depth. Si or B that nothing takes up stays adsorbed, so its dose limits itself by assumption. Bare foreign adatoms that are under 1e-20 a site name no solid, unless the face also holds islands of them, or bare carbon chains.", "crowding": "A fragment's binding weakens as in DFT's layers of it, or of one with the same two or more atoms other than H, and steeply beyond the densest, which a small cell can make too sharp for a large ligand. Any other, and NH3, is raised by the layer's spreading pressure times its van der Waals footprint, and if it's volatile by at most its binding. Any attraction in DFT's layers is left out, unless single atoms gather into islands. A gas with a calculated vapour pressure counts as volatile above 1e-4 Pa, a sharp switch that can itself start or stop the growth. Only this cycle's own layers lend their curves, so another cycle on this face may crowd the same fragment differently. A molecule that may lie on top of the layer takes almost no room, so one that evaporates slowly can pile up past a layer. A metal complex's saddle is raised as its reactants are, and any other by the mean of its two sides. There are no hydrogen bonds between unlike species, so NH3 and H2O are hindered too much. In 5678 of our rev-vdW-DF2 calculations of a fragment or a saddle in a layer of another, made after this rule was chosen, the mean rise was 0.52 eV, and 0.80 eV by this rule, whose mean error was 0.50 eV (77% of the rises' mean size). 40% of those layers were of O, CO, Cl or F, and 75% on pure metals. A full layer can jam, since a step's products need their whole size in it, which can give a false lack of growth. Growth can be very sensitive to those sizes: making one residue 7% smaller cut one cycle's a hundredfold, and giving fragments that differ only in H their own sizes, in place of one, moved some onsets by over 200 K, in several functionals alike. The model also assumes that H crowds only H, that bare metal atoms crowd only each other, that a co-reactant's own O, N, halogen, Si, B, Al or Zn species crowd only each other (but for O beside a halide or oxide precursor), and that all the rest crowd each other. In DFT's layers those groups do crowd each other. The assumption stands in for a real layer's defects and for reactions on top of it, so the groups' amounts can add up to more than a real face holds. One further run has a single group."}, "checks_against_measurements": ["This model missed our pass mark against published processes (70% of each outcome right, and temperatures within 50 K, better than guessing their median and 75% in order). So did an earlier version, whose cases guided its changes. It ran at its own doses, on flat faces, and is fitted to no case, but wasn't built blind to any. Growth counted, self-limited or not, at any temperature that the paper tried, unless one foreign solid stayed favoured. The figures are rev-vdW-DF2's. Its new cases are too few for a pass. Of 6 processes that grew the metal, it grew it in 3, but all of those are just old cases with one more dose. In 6 that grew an oxide or a nitride, it grew no metal, but nothing else either. For 7 precursors, its temperatures of decomposition were a mean 219 K from the published ones (42% of the absolute temperature; +162 K with its sign), or 120 K (23%; +40 K) if their carbon can become graphite, against 85 K for guessing their median. Many of the published ones are only upper bounds, and one is disputed. On the old cases, which are no test of the changes, it grew the metal in 19 of the 24 that did (RPBE in 4, and rev-vdW-DF2 in 2 if every adsorbate crowds every other), and wrongly in 3 of the 11 that didn't. It was off by 78 K (16%; +58 K) in 18 lowest reported temperatures of growth, against 47 K for guessing, and by 267 K (50%; +255 K) in 8 of decomposition, or 126 K (24%; +37 K) with graphite, against 86 K. Temperatures outside 50 to 650 °C count as those ends, and without graphite 9 of the 15 precursors didn't decompose below 650 °C. Most of the processes that grew the metal burn the ligands of Ru, Rh or Ir, and none confirms the model's growth from a chloride, or of a silicide or an aluminide.", "Against the tabulated enthalpies of 26 whole reactions of 12 precursors (halides, carbonyls and RuO₄), for each molecule of precursor, the mean absolute error was 1.57 eV (47% of the mean size) in rev-vdW-DF2, 1.59 (47%) in r²SCAN+rVV10, 1.94 (57%) in optB88-vdW and 1.76 (52%) in RPBE. Every one was too far uphill in every method, so the methods' spread doesn't show this error. VASP repeated three of them in all but RPBE, and was a further 0.05 to 0.36 eV uphill (2% to 13% of the error). In rev-vdW-DF2, 93 differences between them of over 0.3 eV (5.1 on average) were 15% off, and 95% had the right sign. So rev-vdW-DF2 missed our pass mark (0.5 eV and 15%). For 3 that burn two precursors' ligands, the mean absolute error was 5.53 eV (8.9% of the mean size) in rev-vdW-DF2, 4.46 (7.1%) in r²SCAN+rVV10, 5.67 (9.1%) in optB88-vdW and 4.88 (7.8%) in RPBE. So rev-vdW-DF2 missed our pass mark (the same).", "Against 15 barriers of small molecules on Ru, Rh, Ir and NiAl, derived from measurements (three are those of functionals that match molecular beams, one of them RPBE), the mean absolute error was 0.41 eV (46% of the mean size) in rev-vdW-DF2, 0.50 (55%) in r²SCAN+rVV10, 0.35 (39%) in optB88-vdW and 0.16 (18%) in RPBE. On average rev-vdW-DF2 put the 7 from the gas 0.56 eV (77%) too low, the 5 splittings on the surface 0.29 eV (31%) too low and the 3 recombinations 0.28 eV (22%) too high. In rev-vdW-DF2, 29 differences between them of over 0.2 eV (0.87 on average) were 58% off, and 86% had the right sign. So rev-vdW-DF2 missed our pass mark (0.2 eV and 25%, with differences under 50% off and 85% right in sign). RPBE met it. Trends between faces are barely tested. No measured case had a halogen, a precursor or a large ligand, or was on Mo or a silicide.", "Against 9 binding energies of H, O and small molecules on Ru, Rh and Ir, derived from measurements, the mean absolute error was 0.33 eV (29% of the mean size) in rev-vdW-DF2, 0.49 (43%) in r²SCAN+rVV10, 0.33 (29%) in optB88-vdW and 0.29 (25%) in RPBE. In rev-vdW-DF2, all of them were too strong. RPBE's error is mostly that of NH₃ and two alkanes, which it binds too weakly or not at all. In rev-vdW-DF2, 7 differences between them of over 0.2 eV (0.61 on average) were 25% off, and 100% had the right sign. So rev-vdW-DF2 missed our pass mark (0.2 eV and 25%, with differences under 50% off and 85% right in sign). Trends between faces are barely tested. No measured case had a halogen, a precursor or a large ligand, or was on Mo or a compound."], "this_network": {"fragments": 55, "steps": {"with a saddle": 63, "with no saddle on their lowest proposed path": 1, "with an estimated top": 2, "dropped, since a fragment of theirs falls apart by itself": 3}, "layers": 11}, "how_steps_are_given": "Each functional's list is the reaction energy and the barrier (electronic, in eV), and log10 of the rate constant per second at 200, 300 and 400 °C. All are for the bare face, and count from reactants that lie apart, so crowding changes them. A rate is the constant times each reactant's coverage, and a landing's is for one site at its dose's pressure. The bonds and the prefactor are rev-vdW-DF2's, and the prefactor goes with the electronic barrier at 300 °C. The lists of fastest steps rank only scissions, chosen transfers and desorption, and not additions or most other reverse steps, which may be faster.", "cycle": {"simulation": "rev-vdW-DF2's at 400 °C", "outcome": "no growth of NiSi2", "route": "A closed route for one unit of film, which doesn't run at any useful rate. It's pieced together from the commonest steps in any of that simulation's cycles, with a preference for taking up a co-reactant and for ordinary by-products.", "net": {"reaction": "Ni(PF3)4(g) + 2 SiHCl3(g) + 2 H2(g) → NiSi2(s) + 4 PF3(g) + 6 HCl(g)", "electronic energy, and free energy at 200, 300 and 400 °C with each gas at 1 bar, in eV": {"rev-vdW-DF2": [5.31, 1.42, 0.66, -0.08], "r²SCAN+rVV10": [6.29, 2.39, 1.64, 0.9], "optB88-vdW": [5.77, 1.87, 1.12, 0.38], "RPBE": [4.78, 0.88, 0.13, -0.61]}, "agreement": "The functionals agree on the sign at 300 °C, where they differ by up to 1.51 eV, or 170% of its mean size.", "by_other_methods": {"about": "Enthalpy at 298 K, partly from measurement. The gases and the solid's free atoms are in each method, in Gaussians, with rev-vdW-DF2's vibrations. The atoms condense by their elements' measured enthalpies of sublimation (CRC Handbook, 2000), and a compound forms from its elements in rev-vdW-DF2. It has no spin–orbit coupling, whose lowering of a heavy atom would put deposition further downhill. No rate or simulation uses it. Against the tabulated enthalpies of 12 reductions of gaseous halides and oxides by H₂, the mean absolute error was 0.46 eV (20% of the mean size) in ωB97M-V, 0.55 (23%) in ωB97M(2) and 0.35 (15%) in CCSD(T). So ωB97M-V missed our pass mark (0.5 eV and 15%). On the 26 reactions by which the slabs' methods were checked, the mean absolute error was 0.72 eV (21% of the mean size) in ωB97M-V, 0.85 (25%) in ωB97M(2) and 0.32 (9.4%) in CCSD(T). On the 3 that burn ligands, the mean absolute error was 1.68 eV (2.7% of the mean size) in ωB97M-V, 1.68 (2.7%) in ωB97M(2) and 0.32 (2.1%) in CCSD(T) (on the 1 that gave a value). No scored case had Rh or Ir. The double hybrid ωB97M(2) can break down on Ni and Co complexes: it gives 4.0 eV for Ni(CO)4 → Ni + 4 CO, over twice CCSD(T)'s 1.9. No scored case had Co.", "enthalpy_at_25_°C_eV": {"CCSD(T)": 5.04, "ωB97M-V": 4.55, "ωB97M(2)": 7.09}}}, "doses": [{"dose": "Ni(PF3)4", "sum": "0.24 NiSi2(s) + Ni(PF3)4(g) → 0.04 Ni31Si12(s) + 4 PF3(g)", "steps": [{"step": "Ni(PF3)4(g) → Ni(PF3)4*", "rev-vdW-DF2": [-0.49, 0.0, 3.6, 3.5, 3.0], "r²SCAN+rVV10": [-0.58, 0.0, 3.6, 3.6, 3.5], "optB88-vdW": [-0.68, 0.0, 3.6, 3.6, 3.5], "RPBE": [0.24, 0.24, -3.7, -3.0, -2.4]}, {"step": "Ni(PF3)4* → Ni(PF3)3* + PF3*", "note": "Its top isn't a converged saddle, but is held where a learned potential's was.", "rev-vdW-DF2": [-0.12, 1.3, -0.7, 1.7, 3.4], "r²SCAN+rVV10": [0.0, 1.5, -2.8, 0.0, 1.9], "optB88-vdW": [-0.1, 1.22, 0.2, 2.5, 4.0], "RPBE": [0.61, 1.7, -4.9, -1.8, 0.4], "log10_prefactor": 13.2}, {"step": "Ni(PF3)3* → Ni(PF3)2* + PF3*", "rev-vdW-DF2": [-0.01, 0.12, 11.3, 11.5, 11.7], "r²SCAN+rVV10": [0.16, 0.16, 11.2, 11.4, 11.6], "optB88-vdW": [-0.01, 0.11, 11.4, 11.6, 11.8], "RPBE": [-0.19, 0.19, 10.6, 10.9, 11.1], "bonds_at_the_saddle": "Ni–P 2.72 Å", "log10_prefactor": 12.6}, {"step": "Ni(PF3)2* → Ni(PF3)* + PF3*", "rev-vdW-DF2": [-0.03, 0.96, 2.5, 4.3, 5.5], "r²SCAN+rVV10": [0.11, 0.94, 2.7, 4.4, 5.6], "optB88-vdW": [0.02, 1.04, 1.6, 3.6, 4.9], "RPBE": [-0.13, 1.06, 1.5, 3.4, 4.8], "bonds_at_the_saddle": "Ni–P 2.41 Å", "log10_prefactor": 12.7}, {"step": "Ni(PF3)* → Ni* + PF3*", "rev-vdW-DF2": [1.06, 1.18, 1.4, 3.5, 5.1], "r²SCAN+rVV10": [1.3, 1.42, -1.2, 1.4, 3.3], "optB88-vdW": [1.0, 1.12, 2.0, 4.1, 5.5], "RPBE": [1.09, 1.09, 2.6, 4.7, 6.1], "bonds_at_the_saddle": "Ni–P 3.63 Å", "log10_prefactor": 13.9}, {"step": "PF3* → PF3(g)", "times": "4", "rev-vdW-DF2": [0.3, 0.3, 12.9, 13.1, 13.1], "r²SCAN+rVV10": [0.34, 0.34, 12.5, 12.9, 13.1], "optB88-vdW": [0.36, 0.36, 12.3, 12.7, 13.0], "RPBE": [-0.14, 0.0, 13.0, 13.1, 13.1], "log10_prefactor": 15.8}, {"step": "Ni* → Ni(s)", "reaction_energy_eV": {"rev-vdW-DF2": 0.28, "r²SCAN+rVV10": 0.28, "optB88-vdW": 0.23, "RPBE": 0.4}}, {"step": "0.62 NiSi2(s) → 0.02 Ni31Si12(s) + Si*", "times": "0.3871", "reaction_energy_eV": {"rev-vdW-DF2": 0.3, "r²SCAN+rVV10": 0.46, "optB88-vdW": 0.2, "RPBE": 0.21}}, {"step": "2 Ni(s) + Si* → Ni2Si(s)", "times": "1/2", "reaction_energy_eV": {"rev-vdW-DF2": -1.7, "r²SCAN+rVV10": -1.8, "optB88-vdW": -1.5, "RPBE": -1.57}}, {"step": "31/7 Ni2Si(s) → 2/7 Ni31Si12(s) + Si*", "times": "0.1129", "reaction_energy_eV": {"rev-vdW-DF2": 1.33, "r²SCAN+rVV10": 1.52, "optB88-vdW": 1.13, "RPBE": 1.21}}]}, {"dose": "SiHCl3", "sum": "0.04 Ni31Si12(s) + 2 SiHCl3(g) → 1.24 NiSi2(s) + 2 HCl(g) + 4 Cl*", "steps": [{"step": "SiHCl3(g) → SiHCl3*", "times": "2", "rev-vdW-DF2": [-0.39, 0.0, 4.8, 4.8, 4.7], "r²SCAN+rVV10": [-0.41, 0.0, 4.8, 4.8, 4.8], "optB88-vdW": [-0.5, 0.0, 4.8, 4.8, 4.8], "RPBE": [0.23, 0.23, -1.2, -0.5, 0.0]}, {"step": "SiHCl3* → SiCl3* + H*", "times": "2", "rev-vdW-DF2": [-0.8, 0.51, 7.4, 8.2, 8.8], "r²SCAN+rVV10": [-0.97, 0.61, 6.4, 7.4, 8.1], "optB88-vdW": [-0.78, 0.55, 7.0, 7.9, 8.5], "RPBE": [-0.62, 0.66, 5.8, 6.9, 7.7], "bonds_at_the_saddle": "Si–H 1.61 Å", "log10_prefactor": 12.7}, {"step": "SiCl3* → SiCl2* + Cl*", "times": "2", "rev-vdW-DF2": [0.07, 0.85, 3.6, 5.1, 6.2], "r²SCAN+rVV10": [0.15, 1.01, 1.8, 3.7, 5.0], "optB88-vdW": [0.09, 0.93, 2.7, 4.4, 5.6], "RPBE": [0.03, 1.05, 1.4, 3.3, 4.7], "bonds_at_the_saddle": "Si–Cl 2.32 Å", "log10_prefactor": 12.6}, {"step": "SiCl2* → SiCl* + Cl*", "times": "2", "rev-vdW-DF2": [-0.21, 0.19, 10.7, 11.0, 11.2], "r²SCAN+rVV10": [-0.26, 0.22, 10.4, 10.8, 11.0], "optB88-vdW": [-0.19, 0.22, 10.3, 10.7, 11.0], "RPBE": [-0.19, 0.22, 10.3, 10.7, 11.0], "bonds_at_the_saddle": "Si–Cl 2.41 Å", "log10_prefactor": 12.7}, {"step": "SiCl* → Cl* + Si*", "times": "2", "rev-vdW-DF2": [-0.56, 0.34, 9.0, 9.7, 10.1], "r²SCAN+rVV10": [-0.58, 0.38, 8.5, 9.2, 9.7], "optB88-vdW": [-0.59, 0.35, 8.9, 9.5, 10.0], "RPBE": [-0.55, 0.43, 8.1, 8.9, 9.4], "bonds_at_the_saddle": "Si–Cl 3.57 Å", "log10_prefactor": 12.6}, {"step": "0.1154 Ni31Si12(s) + Si* → 1.192 Ni3Si2(s)", "times": "0.3467", "reaction_energy_eV": {"rev-vdW-DF2": -0.75, "r²SCAN+rVV10": -0.91, "optB88-vdW": -0.59, "RPBE": -0.64}}, {"step": "Ni3Si2(s) + Si* → 3 NiSi(s)", "times": "0.4133", "reaction_energy_eV": {"rev-vdW-DF2": -0.52, "r²SCAN+rVV10": -0.54, "optB88-vdW": -0.48, "RPBE": -0.37}}, {"step": "NiSi(s) + Si* → NiSi2(s)", "times": "1.24", "reaction_energy_eV": {"rev-vdW-DF2": -0.1, "r²SCAN+rVV10": -0.3, "optB88-vdW": 0.01, "RPBE": -0.04}}, {"step": "Cl* + H* → HCl*", "times": "2", "rev-vdW-DF2": [1.38, 1.63, -3.2, -0.4, 1.7], "r²SCAN+rVV10": [1.62, 1.89, -6.0, -2.6, -0.3], "optB88-vdW": [1.44, 1.69, -3.9, -0.9, 1.2], "RPBE": [1.24, 1.66, -3.6, -0.6, 1.4], "bonds_at_the_saddle": "Cl–H 1.53 Å", "log10_prefactor": 14.0}, {"step": "HCl* → HCl(g)", "times": "2", "rev-vdW-DF2": [0.2, 0.2, 12.0, 12.2, 12.3], "r²SCAN+rVV10": [0.2, 0.2, 12.0, 12.2, 12.3], "optB88-vdW": [0.23, 0.23, 11.7, 11.9, 12.1], "RPBE": [-0.01, 0.0, 13.0, 13.1, 13.1], "log10_prefactor": 13.9}]}, {"dose": "H2", "sum": "2 H2(g) + 4 Cl* → 4 HCl(g)", "steps": [{"step": "H2(g) → H2*", "times": "2", "rev-vdW-DF2": [-0.05, 0.0, 5.8, 5.7, 5.7], "r²SCAN+rVV10": [-0.04, 0.0, 5.8, 5.7, 5.7], "optB88-vdW": [-0.06, 0.0, 5.8, 5.7, 5.7], "RPBE": [0.02, 0.02, 5.8, 5.7, 5.7]}, {"step": "H2* → 2 H*", "times": "2", "rev-vdW-DF2": [-0.52, 0.8, 1.8, 3.0, 3.9], "r²SCAN+rVV10": [-0.79, 0.79, 1.9, 3.2, 4.0], "optB88-vdW": [-0.54, 0.83, 1.5, 2.8, 3.7], "RPBE": [-0.45, 0.91, 0.6, 2.1, 3.1], "bonds_at_the_saddle": "H–H 1.08 Å", "log10_prefactor": 10.1}, {"step": "Cl* + H* → HCl*", "times": "4", "values": "as above"}, {"step": "HCl* → HCl(g)", "times": "4", "values": "as above"}]}]}, "competing_reactions": {"fastest_steps_of_each_reactant_and_ligand": {"Ni(PF3)4*": [{"step": "Ni(PF3)4* → Ni(PF3)4(g)", "rev-vdW-DF2": [0.49, 0.49, 12.5, 13.1, 13.1], "r²SCAN+rVV10": [0.58, 0.58, 11.6, 12.4, 13.0], "optB88-vdW": [0.68, 0.68, 10.4, 11.5, 12.2], "RPBE": [-0.24, 0.0, 13.0, 13.1, 13.1], "log10_prefactor": 17.4}, {"step": "Ni(PF3)4* → Ni(PF3)3* + PF3*", "values": "as above"}], "SiHCl3*": [{"step": "SiHCl3* → SiHCl3(g)", "rev-vdW-DF2": [0.39, 0.39, 12.4, 12.9, 13.1], "r²SCAN+rVV10": [0.41, 0.41, 12.2, 12.7, 13.1], "optB88-vdW": [0.5, 0.5, 11.2, 11.9, 12.4], "RPBE": [-0.23, 0.0, 13.0, 13.1, 13.1], "log10_prefactor": 16.3}, {"step": "SiHCl3* → SiCl3* + H*", "values": "as above"}, {"step": "SiHCl3* → SiHCl2* + Cl*", "rev-vdW-DF2": [-0.91, 0.49, 7.2, 8.1, 8.7], "r²SCAN+rVV10": [-1.03, 0.64, 5.6, 6.8, 7.6], "optB88-vdW": [-0.9, 0.49, 7.2, 8.1, 8.7], "RPBE": [-0.74, 0.87, 3.2, 4.7, 5.9], "bonds_at_the_saddle": "Si–Cl 2.23 Å", "log10_prefactor": 12.4}], "H2*": [{"step": "H2* → H2(g)", "rev-vdW-DF2": [0.05, 0.05, 11.3, 11.2, 11.1], "r²SCAN+rVV10": [0.04, 0.04, 11.4, 11.3, 11.2], "optB88-vdW": [0.06, 0.06, 11.1, 11.1, 11.0], "RPBE": [-0.02, 0.0, 12.0, 11.8, 11.6], "log10_prefactor": 11.6}, {"step": "H2* → 2 H*", "values": "as above"}], "PF3*": [{"step": "PF3* → PF3(g)", "values": "as above"}, {"step": "PF3* → PF2* + F*", "rev-vdW-DF2": [-0.93, 0.73, 4.8, 6.1, 7.1], "r²SCAN+rVV10": [-1.08, 0.81, 3.9, 5.4, 6.5], "optB88-vdW": [-0.98, 0.77, 4.4, 5.8, 6.8], "RPBE": [-0.94, 0.86, 3.4, 4.9, 6.1], "bonds_at_the_saddle": "P–F 1.94 Å", "log10_prefactor": 12.5}]}, "the_precursor_alone": {"about": "One dose and purge of the precursor on the clean face at 400 °C, in rev-vdW-DF2's simulation.", "gases_given_off_less_taken_up_per_nm2": {}, "left_on_each_nm2": {"Si*": 1.6}}, "by_thermodynamics": {"about": "Each reactant's most favourable overall reaction by itself or with the film, whatever its rate, among the calculated solids and this network's gases, by rev-vdW-DF2's free energy at 300 °C.", "Ni(PF3)4": {"reaction": "8 NiSi2(s) + Ni(PF3)4(g) → 9 NiSi(s) + 4 SiP(s) + 3 SiF4(g)", "electronic energy, and free energy at 200, 300 and 400 °C with each gas at 1 bar, in eV": {"rev-vdW-DF2": [-10.32, -11.58, -11.81, -12.04], "r²SCAN+rVV10": [-9.83, -11.09, -11.32, -11.55], "optB88-vdW": [-11.24, -12.51, -12.74, -12.97], "RPBE": [-9.81, -11.08, -11.31, -11.54]}, "agreement": "The functionals agree on the sign at 300 °C, where they differ by up to 1.43 eV, or 12% of its mean size."}, "SiHCl3": {"reaction": "SiHCl3(g) → 1/4 Si(s) + 3/4 SiCl4(g) + 1/2 H2(g)", "electronic energy, and free energy at 200, 300 and 400 °C with each gas at 1 bar, in eV": {"rev-vdW-DF2": [-0.01, -0.08, -0.09, -0.1], "r²SCAN+rVV10": [0.0, -0.07, -0.08, -0.09], "optB88-vdW": [0.0, -0.06, -0.07, -0.09], "RPBE": [0.08, 0.01, 0.0, -0.01]}, "agreement": "The functionals disagree on the sign at 300 °C, where they differ by up to 0.09 eV."}, "H2": "none"}, "decomposition_in_the_gas": {"method": "Single points in Gaussian bases in our DFT code, on PBE0-D3(BJ) structures, for the single steps that a search with the learned potential OrbMol-v2 found likeliest. Saddles have transition-state theory's rates, and bonds that break without one a ceiling, from rejoining at every collision. The rates are for 10 Pa of the vapour in 100 Pa of N2, and are forward ones alone, so less is lost where the products rejoin. Surfaces, chains and routes of several steps aren't counted, and can be far faster. Against 5 measured rates of silanes' and aluminium alkyls' eliminations at high pressure, the rates were off by a mean factor of 18.1 in ωB97M-V, 19.8 in PBE0-D3(BJ) and 86.0 in r²SCAN-D4. As free-energy barriers, in ωB97M-V, 8 differences between them of over 0.2 eV (0.68 on average) were 29% off, and 100% had the right sign. So ωB97M-V missed our pass mark (tenfold, with differences under 50% off and 85% right in sign). No transition metal's rate was checked, nor the slowing at low pressure. These rates aren't in the simulation.", "Ni(PF3)4": {"fastest_at_400_°C": "Ni(PF3)4 → Ni(PF3)3 + PF3", "log10 of a ceiling on the calculated channels' forward rate per second at 200, 300 and 400 °C": {"ωB97M-V": [4.4, 6.3, 6.7], "PBE0-D3(BJ)": [3.4, 6.0, 6.6], "r²SCAN-D4": [0.8, 4.1, 6.1], "ωB97M(2)": [-0.8, 2.8, 5.3], "CCSD(T)": [2.4, 5.4, 6.5]}}, "SiHCl3": {"fastest_at_400_°C": "SiHCl3 → SiCl2 + HCl", "log10 of the calculated channels' forward rate per second at 200, 300 and 400 °C": {"ωB97M-V": [-18.0, -12.5, -8.6], "PBE0-D3(BJ)": [-16.2, -11.0, -7.4], "r²SCAN-D4": [-15.6, -10.5, -7.0], "ωB97M(2)": [-18.8, -13.1, -9.2], "CCSD(T)": [-18.4, -12.8, -8.9]}}, "H2": {"fastest_at_400_°C": "H2 → 2 H", "log10 of a ceiling on the calculated channels' forward rate per second at 200, 300 and 400 °C": {"ωB97M-V": [-39.8, -31.6, -25.8], "PBE0-D3(BJ)": [-38.0, -30.1, -24.5], "r²SCAN-D4": [-39.4, -31.3, -25.6], "ωB97M(2)": [-39.8, -31.6, -25.8], "CCSD(T)": [-40.2, -31.9, -26.1]}}}}, "simulated_growth": {"about": "Simulated every 25 °C. Growth is the metal's atoms a nm² in the last cycle, and counts from 0.15. It's unlimited, as in chemical vapour deposition, if it's over 30 or if a dose of the precursor by itself still deposits over a quarter as much after 200 to 1,900 s of it, on the shared steps, which lack any traps or routes that this cycle's add. That deposit may then still be changing, by tenfold or more. What one reactant deposits otherwise is named at about that share, and etching is a net loss of the metal. Such rates assume an endless supply of gas. Self-limited growth needn't be saturated, since the cycle may clear the residues that stop a reactant by itself. A window is where growth is self-limited, the metal's share of the deposit is within 9 at.% of the film's, the precursor doesn't go on depositing with its residues, and no foreign solid is named. One is named only if it's favoured at the end of every dose (in unlimited growth, of the precursor's), among the elements and the incomplete set of compounds, nearly all binary, that were calculated. The face also has to hold over one atom a nm² of each of its foreign elements, even if only in whole ligands, so a solid may be favoured within a window too. Of several, the one that gains most for each of its atoms is named, though another may be more stable. All four functionals put every checked deposition from a halide, a carbonyl or RuO4 too far uphill, by about half of its enthalpy's mean size, so a lack of growth, or etching, may be false even where they agree.", "doubt": "Near or below the simulated amounts of Cl*, DFT's layers rebuild the face or react, so their saturation is unsure, and a real face may go on reacting.", "rev-vdW-DF2": {"outcomes": {"50 to 650 °C": "no growth of NiSi2"}, "°C": [100, 150, 200, 250, 300, 350, 400], "Ni in a cycle": [0, 0, 0, 0, 0, 0, 0], "Si in a cycle": [0, 0, 0, -0.04, 0, 0, 0], "Ni from the precursor alone": [0, 0, 0, 0, 0, 0, 0], "still_changing_in_the_last_cycle": "275 °C", "where_the_film_loses_almost_only_Si,_which_can't_last": "225 to 250 °C", "at_400_°C_where_the_cycles_give_no_growth": {"left_on_each_nm2": {"Cl*": 1.1}, "most_limiting_step": "Ni(PF3)4* → Ni(PF3)3* + PF3*, in the dose and purge of Ni(PF3)4. Its barrier on the bare face is 1.30 eV. Made ten times faster both ways, it raises the growth a few cycles later from 5.6e-06 to 5.6e-05, the most of 20 tried that pile up no residue. Over the last 20 of 200 more cycles the mean growth is 5.6e-05 with that haste, and 5.6e-06 without."}}, "r²SCAN+rVV10": {"outcomes": {"50 to 650 °C": "no growth of NiSi2"}, "°C": [100, 150, 200, 250, 300, 350, 400], "Ni in a cycle": [0, 0, 0, 0, 0, 0, 0], "Si in a cycle": [0, 0, 0, 0, 0, 0, 0], "Ni from the precursor alone": [0, 0, 0, 0, 0, 0, 0], "at_400_°C_where_the_cycles_give_no_growth": {"left_on_each_nm2": {"Si*": 3.9, "Cl*": 1.9}, "most_limiting_step": "Ni(PF3)4* → Ni(PF3)3* + PF3*, in the dose and purge of Ni(PF3)4. Its barrier on the bare face is 1.50 eV. Made ten times faster both ways, it raises the growth a few cycles later from 8.3e-07 to 8.2e-06, the most of 21 tried that pile up no residue. Over the last 20 of 200 more cycles the mean growth is 8.2e-06 with that haste, and 8.2e-07 without."}}, "optB88-vdW": {"outcomes": {"50 to 650 °C": "no growth of NiSi2"}, "°C": [100, 150, 200, 250, 300, 350, 400], "Ni in a cycle": [0, 0, 0, 0, 0, 0, 0], "Si in a cycle": [0, 0, -0.015, 0, 0, 0, 0], "Ni from the precursor alone": [0, 0, 0, 0, 0, 0, 0], "still_changing_in_the_last_cycle": "200 and 400 °C", "where_the_film_loses_almost_only_Si,_which_can't_last": "225 °C", "at_400_°C_where_the_cycles_give_no_growth": {"left_on_each_nm2": {"Cl*": 2.1}, "most_limiting_step": "Ni(PF3)4* → Ni(PF3)3* + PF3*, in the dose and purge of Ni(PF3)4. Its barrier on the bare face is 1.22 eV. Made ten times faster both ways, it raises the growth a few cycles later from 0.00069 to 0.0069, the most of 18 tried that pile up no residue. Over the last 20 of 200 more cycles the mean growth is 0.0069 with that haste, and 0.00069 without."}}, "RPBE": {"outcomes": {"50 to 650 °C": "no growth of NiSi2"}, "°C": [100, 150, 200, 250, 300, 350, 400], "Ni in a cycle": [0, 0, 0, 0, 0, 0, 0], "Si in a cycle": [0, 0, 0, 0, 0, 0, 0], "Ni from the precursor alone": [0, 0, 0, 0, 0, 0, 0], "where_the_film_loses_almost_only_Si,_which_can't_last": "650 °C", "at_400_°C_where_the_cycles_give_no_growth": {"left_on_each_nm2": {"Si*": 1.5}}}, "rev-vdW-DF2, if every adsorbate crowds every other": {"50 to 650 °C": "no growth of NiSi2"}, "rev-vdW-DF2, if a metal atom can join or leave the film with one halogen, as at a kink": {"50 to 650 °C": "no growth of NiSi2"}}, "one_simulated_cycle": {"about": "Cycle 100 of rev-vdW-DF2's simulation at 400 °C, on each nm². Only the largest amounts are given.", "doses": [{"dose": "Ni(PF3)4", "gases_given_off_less_taken_up": {}, "left_after_its_purge": {"Cl*": 1.1}, "change_in_solids": {}}, {"dose": "SiHCl3", "gases_given_off_less_taken_up": {"SiHCl3(g)": -5.6, "SiCl2(g)": 5.6, "HCl(g)": 3.4, "H2(g)": 1.1}, "left_after_its_purge": {"Cl*": 3.3}, "change_in_solids": {"NiSi(s)": 0.069}}, {"dose": "H2", "gases_given_off_less_taken_up": {"HCl(g)": 2.2, "H2(g)": -1.1, "SiCl2(g)": 0.012}, "left_after_its_purge": {"Cl*": 1.1}, "change_in_solids": {"NiSi(s)": -0.068}}]}, "simulated_window_up_to_400_°C": {"rev-vdW-DF2": "none", "r²SCAN+rVV10": "none", "optB88-vdW": "none", "RPBE": "none", "agreement": "No functional has one.", "rev-vdW-DF2, if every adsorbate crowds every other": "none", "rev-vdW-DF2, if a metal atom can join or leave the film with one halogen, as at a kink": "none"}}